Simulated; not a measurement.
{"material": "NbPt₂ on ZnTe(001)", "family": "metallic compounds on III–V and II–VI semiconductors", "design": {"semiconductor": "ZnTe", "face": "(001)", "contact": "NbPt2"}, "name": "NbPt₂ on ZnTe(001)", "semiconductor": "ZnTe", "semiconductor_face": "(001)", "contact": "NbPt2", "contact_structure": "relaxed from COD 1523673", "contact_space_group": "Immm", "spin": "none, so any magnetic order is left out", "terminating_element": null, "segregated_element": null, "method": "Periodic cells of alternating semiconductor and contact, each with two interfaces and its own orientation of the contact, which takes the strain. The learned potential PET-MAD chose each cell's endings and arrangement. Our DFT code then relaxed all but the semiconductor's middle in r²SCAN (PAW, 480 eV). A barrier joins r²SCAN's Fermi level to the bulk's HSE06 band edges through the electrostatic potential in that middle, with spin–orbit coupling in the valence edge. It and the interface energy are means of the cell's two interfaces. The interface energy is against the bulk semiconductor and the strained contact, whose strain energy is the learned potential's, at the chemical potentials given, which are in the middle of any range that is left free, and against the pure element for any added atoms. That with no reservoir has each cell at the potentials that favour it least, of those that the two crystals allow. A relaxation has settled once its forces are under 0.12 eV/Å and the next step promises under 0.03 eV, or once they are under 0.35 eV/Å and two steps have gained under 0.03 eV.", "check_against_measurements": {"summary": "This method failed its comparison with measurements on such contacts. Against 47 published barriers of cleanly laid contacts on III–V crystals, nearly all pure metals and two on an antimony-covered face, it was 0.30 eV off (root mean square), and 0.19 eV too low on average. The difference between two contacts on one crystal was 0.22 eV off, which is worse than the 0.17 eV of predicting none, though the difference between two semiconductors under one metal did beat that. These compounds, the ordered alloys and interface energies are unchecked. So these values are this method's, and aren't known to be a real contact's.", "properties": {}}, "notes": ["every interface is clean and at 0 K; the search lets the outer 3 to 4 Å of each crystal mix, which for a reactive metal can take up most or all of the contact, as that may be only 11 Å thick", "the search is short and can miss the lowest arrangement, and the barriers have no image lowering or band bending", "the k-mesh is shifted to leave out the zone's centre, so states at a band's very edge aren't sampled; a negative barrier means that the Fermi level lies in the band, and its size is rough", "VASP supplied the band edges' small steps from the k-mesh to the true extrema, and the spin–orbit shift", "the comparison with measurements above has no II–VI crystal; in a separate one, electron barriers on ZnS, ZnTe and CdTe were nearly 0.4 eV too low"], "caution": "Some of these results are doubtful; see the notes after them.", "electron_barrier_eV": 1.34, "hole_barrier_eV": 0.62, "hse06_band_gap_eV": 1.96, "interface_energy_J_per_m2": 1.32, "interface_energy_with_no_reservoir_J_per_m2": 1.62, "values_are": "means over the cells", "cells_without_a_result": 0, "barrier_standard_error_eV": 0.09, "barrier_standard_error_is": "from the difference between a cell's two interfaces", "chemical_potentials_against_the_elements_eV": {"Zn": -0.57, "Te": -0.57, "Nb": -1.16, "Pt": -0.58}, "cells": [{"contact_face": "(001)", "contact_strains_percent": [3.3, -2.6], "area_angstrom2": 112.2, "formula": "Nb30Pt64Te47Zn49", "electron_barrier_eV": 1.29, "hole_barrier_eV": 0.66, "interface_energy_J_per_m2": 1.29, "rough_electron_barriers_at_the_semiconductors_upper_and_lower_faces_from_the_field_in_its_middle_eV": [1.6, 0.99], "depth_of_the_deepest_atom_whose_bonding_differs_from_the_bulks_angstrom": 3.5, "k_mesh": [4, 2, 1], "largest_force_eV_per_angstrom": 0.046, "relaxation_settled": true, "thickest_mixed_layer_angstrom": 1.1, "contact_atoms": 94, "contact_atoms_over_3.6_angstrom_from_the_semiconductors": 54, "structure_from_the_learned_potential": {"lattice_angstrom": [[4.324, 8.647, 0.0], [-8.647, 8.647, 0.0], [-0.399, 5.433, 37.689]], "species": ["Nb", "Nb", "Nb", "Nb", "Nb", "Nb", "Nb", "Nb", "Nb", "Nb", "Pt", "Pt", "Pt", "Pt", "Pt", "Pt", "Pt", "Pt", "Pt", "Pt", "Zn", "Zn", "Te", "Pt", "Pt", "Zn", "Zn", "Zn", "Pt", "Te", "Pt", "Zn", "Te", "Te", "Te", "Te", "Te", "Zn", "Zn", "Zn", "Zn", "Zn", "Zn", "Te", "Te", "Te", "Te", "Te", "Te", "Zn", "Zn", "Zn", "Zn", "Zn", "Zn", "Te", "Te", "Te", "Te", "Te", "Te", "Zn", "Zn", "Zn", "Zn", "Zn", "Zn", "Te", "Te", "Te", "Te", "Te", "Te", "Zn", "Zn", "Zn", "Zn", "Zn", "Zn", "Te", "Te", "Te", "Te", "Te", "Te", "Zn", "Zn", "Zn", "Zn", "Zn", "Zn", "Te", "Te", "Te", "Te", "Te", "Te", "Zn", "Zn", "Zn", "Zn", "Zn", "Zn", "Te", "Te", "Te", "Te", "Te", "Te", "Zn", "Zn", "Zn", "Zn", "Te", "Te", "Te", "Zn", "Zn", "Te", "Zn", "Pt", "Pt", "Pt", "Pt", "Pt", "Pt", "Pt", "Pt", "Pt", "Pt", "Nb", "Nb", "Nb", "Nb", "Nb", "Nb", "Nb", "Nb", "Nb", "Nb", "Pt", "Pt", "Pt", "Pt", "Pt", "Pt", "Pt", "Pt", "Pt", "Pt", "Pt", "Pt", "Pt", "Pt", "Pt", "Pt", "Pt", "Pt", "Pt", "Pt", "Nb", "Nb", "Nb", "Nb", "Nb", "Nb", "Nb", "Nb", "Nb", "Nb", "Pt", "Pt", "Pt", "Pt", "Pt", "Pt", "Pt", "Pt", "Pt", "Pt", "Pt", "Pt", "Pt", "Pt", "Pt", "Pt", "Pt", "Pt", "Pt", "Pt"], "cartesian_positions_angstrom": [[-7.736, 9.459, -15.47], [-0.41, 3.533, -15.402], [-6.419, 6.691, -15.346], [0.467, 10.272, -15.312], [-4.354, 11.064, -15.297], [-5.57, 13.767, -15.314], [-3.028, 8.502, -15.186], [-1.71, 5.994, -15.175], [-0.836, 12.787, -15.212], [1.856, 7.77, -15.211], [3.063, 9.987, -13.953], [-6.862, 11.491, -13.887], [-1.986, 10.689, -13.832], [0.8, 5.608, -13.823], [-5.674, 8.835, -13.862], [-4.148, 6.329, -13.802], [-0.546, 8.17, -13.772], [-2.769, 3.708, -13.787], [-3.361, 13.354, -13.788], [-4.223, 16.087, -13.809], [-0.303, 3.585, -12.544], [0.191, 10.405, -12.465], [-4.494, 11.212, -12.492], [-0.857, 12.824, -12.464], [1.899, 8.011, -12.45], [-5.54, 14.297, -12.459], [-7.851, 9.587, -12.36], [-6.45, 6.515, -12.284], [-1.596, 5.802, -12.273], [-2.841, 8.125, -12.224], [-1.92, 2.025, -11.39], [0.659, 6.186, -11.268], [-6.612, 8.449, -10.193], [-2.114, 12.815, -10.082], [-6.505, 12.941, -10.018], [-2.108, 4.304, -10.045], [2.198, 8.585, -9.81], [-4.306, 13.051, -8.586], [-0.055, 13.046, -8.594], [0.019, 4.26, -8.46], [-8.524, 8.543, -8.403], [-4.922, 8.702, -8.243], [0.42, 8.695, -7.99], [0.015, 2.113, -6.906], [-0.026, 6.425, -6.866], [-0.011, 10.947, -6.868], [-4.313, 6.501, -6.945], [-4.328, 10.872, -6.948], [-4.31, 15.077, -6.86], [-6.486, 6.486, -5.35], [-6.486, 10.809, -5.35], [2.162, 6.486, -5.35], [-2.162, 2.162, -5.35], [-2.162, 6.486, -5.35], [-2.162, 10.809, -5.35], [-6.486, 8.647, -3.822], [-6.486, 12.971, -3.822], [2.162, 8.647, -3.822], [-2.162, 4.324, -3.822], [-2.162, 8.647, -3.822], [-2.162, 12.971, -3.822], [-4.324, 4.324, -2.293], [-4.324, 8.647, -2.293], [-4.324, 12.971, -2.293], [4.324, 8.647, -2.293], [0.0, 4.324, -2.293], [0.0, 8.647, -2.293], [-4.324, 6.486, -0.764], [-4.324, 10.809, -0.764], [-4.324, 15.133, -0.764], [0.0, 2.162, -0.764], [0.0, 6.486, -0.764], [0.0, 10.809, -0.764], [-2.162, 2.162, 0.764], [-2.162, 6.486, 0.764], [-2.162, 10.809, 0.764], [-6.486, 6.486, 0.764], [-6.486, 10.809, 0.764], [2.162, 6.486, 0.764], [-2.162, 4.324, 2.293], [-2.162, 8.647, 2.293], [-2.162, 12.971, 2.293], [-6.486, 8.647, 2.293], [-6.486, 12.971, 2.293], [2.162, 8.647, 2.293], [4.324, 8.647, 3.822], [0.0, 4.324, 3.822], [0.0, 8.647, 3.822], [0.0, 12.971, 3.822], [-4.324, 8.647, 3.822], [-4.324, 12.971, 3.822], [0.0, 2.162, 5.35], [0.0, 6.486, 5.35], [0.0, 10.809, 5.35], [-4.324, 6.486, 5.35], [-4.324, 10.809, 5.35], [-4.324, 15.133, 5.35], [-6.455, 6.52, 6.93], [-6.476, 10.847, 6.811], [2.15, 6.495, 6.855], [2.138, 10.905, 6.89], [-2.16, 6.501, 6.999], [-2.142, 10.706, 6.886], [1.79, 8.652, 8.236], [-2.123, 4.328, 8.498], [-6.464, 12.913, 8.416], [-2.265, 8.694, 8.515], [-6.376, 8.807, 8.446], [-2.072, 12.859, 8.453], [4.126, 8.761, 9.139], [-4.3, 12.774, 9.941], [0.142, 12.631, 10.133], [-0.971, 9.004, 10.866], [-4.113, 15.404, 10.874], [0.33, 6.319, 10.931], [-4.16, 6.829, 10.973], [-5.486, 9.612, 10.996], [-6.87, 12.228, 10.997], [-1.552, 1.912, 11.084], [-2.266, 11.539, 11.122], [0.116, 10.943, 12.274], [-4.609, 11.757, 12.327], [-7.646, 10.204, 12.417], [-3.118, 9.357, 12.428], [-0.973, 13.486, 12.43], [1.478, 8.401, 12.439], [-6.478, 7.522, 12.463], [-0.527, 4.083, 12.472], [-1.883, 6.745, 12.472], [2.717, 5.686, 12.465], [-4.651, 16.561, 13.753], [-3.452, 13.992, 13.8], [-1.638, 1.877, 13.856], [-2.962, 4.5, 13.865], [-4.219, 7.058, 13.915], [-2.126, 11.42, 13.913], [0.462, 6.254, 13.915], [-0.781, 8.804, 13.927], [-5.519, 9.594, 13.973], [1.761, 3.633, 13.985], [0.302, 10.99, 15.184], [-4.49, 11.825, 15.218], [-7.949, 10.062, 15.234], [-1.026, 13.562, 15.238], [1.616, 8.396, 15.231], [-6.662, 7.466, 15.237], [2.888, 5.8, 15.235], [-0.6, 4.045, 15.259], [-3.158, 9.235, 15.282], [-1.878, 6.65, 15.277], [-0.763, 8.825, 16.722], [-2.971, 4.499, 16.71], [-2.082, 11.398, 16.731], [-4.276, 7.078, 16.748], [-3.398, 13.96, 16.712], [-5.573, 9.648, 16.738], [-4.688, 16.568, 16.716], [-6.858, 12.248, 16.737], [-1.663, 1.897, 16.746], [0.518, 6.218, 16.725], [-3.177, 9.237, 18.152], [-1.018, 13.56, 18.154], [-4.466, 11.791, 18.155], [-6.649, 7.47, 18.145], [-5.754, 14.387, 18.125], [-7.943, 10.069, 18.139], [1.597, 8.382, 18.114], [-0.588, 4.063, 18.13], [0.292, 11.003, 18.132], [-1.88, 6.675, 18.126], [-0.778, 8.844, 19.524], [-2.955, 4.522, 19.527], [-2.081, 11.396, 19.55], [-4.279, 7.077, 19.561], [-3.383, 13.948, 19.542], [-5.575, 9.636, 19.549], [-4.696, 16.549, 19.514], [-6.852, 12.215, 19.543], [-1.655, 1.906, 19.542], [0.518, 6.216, 19.51], [-3.194, 9.257, 21.041], [-1.022, 13.55, 21.094], [-4.456, 11.788, 21.06], [-6.674, 7.449, 21.065], [-5.756, 14.37, 21.009], [-7.941, 10.021, 21.049], [1.594, 8.414, 20.996], [-0.565, 4.044, 21.021], [0.308, 11.058, 21.036], [-1.872, 6.686, 20.98]]}, "structure_relaxed_in_r2scan": {"lattice_angstrom": [[4.324, 8.647, 0.0], [-8.647, 8.647, 0.0], [-0.401, 5.402, 37.647]], "species": ["Nb", "Nb", "Nb", "Nb", "Nb", "Nb", "Nb", "Nb", "Nb", "Nb", "Pt", "Pt", "Pt", "Pt", "Pt", "Pt", "Pt", "Pt", "Pt", "Pt", "Zn", "Zn", "Te", "Pt", "Pt", "Zn", "Zn", "Zn", "Pt", "Te", "Pt", "Zn", "Te", "Te", "Te", "Te", "Te", "Zn", "Zn", "Zn", "Zn", "Zn", "Zn", "Te", "Te", "Te", "Te", "Te", "Te", "Zn", "Zn", "Zn", "Zn", "Zn", "Zn", "Te", "Te", "Te", "Te", "Te", "Te", "Zn", "Zn", "Zn", "Zn", "Zn", "Zn", "Te", "Te", "Te", "Te", "Te", "Te", "Zn", "Zn", "Zn", "Zn", "Zn", "Zn", "Te", "Te", "Te", "Te", "Te", "Te", "Zn", "Zn", "Zn", "Zn", "Zn", "Zn", "Te", "Te", "Te", "Te", "Te", "Te", "Zn", "Zn", "Zn", "Zn", "Zn", "Zn", "Te", "Te", "Te", "Te", "Te", "Te", "Zn", "Zn", "Zn", "Zn", "Te", "Te", "Te", "Zn", "Zn", "Te", "Zn", "Pt", "Pt", "Pt", "Pt", "Pt", "Pt", "Pt", "Pt", "Pt", "Pt", "Nb", "Nb", "Nb", "Nb", "Nb", "Nb", "Nb", "Nb", "Nb", "Nb", "Pt", "Pt", "Pt", "Pt", "Pt", "Pt", "Pt", "Pt", "Pt", "Pt", "Pt", "Pt", "Pt", "Pt", "Pt", "Pt", "Pt", "Pt", "Pt", "Pt", "Nb", "Nb", "Nb", "Nb", "Nb", "Nb", "Nb", "Nb", "Nb", "Nb", "Pt", "Pt", "Pt", "Pt", "Pt", "Pt", "Pt", "Pt", "Pt", "Pt", "Pt", "Pt", "Pt", "Pt", "Pt", "Pt", "Pt", "Pt", "Pt", "Pt"], "cartesian_positions_angstrom": [[-7.742, 9.49, -15.391], [-0.406, 3.51, -15.343], [-6.44, 6.776, -15.306], [0.472, 10.315, -15.294], [-4.327, 11.148, -15.356], [-5.599, 13.814, -15.313], [-3.008, 8.55, -15.256], [-1.702, 6.009, -15.178], [-0.823, 12.831, -15.172], [1.812, 7.816, -15.184], [3.017, 9.984, -13.918], [-6.742, 11.557, -13.894], [-2.009, 10.74, -13.873], [0.781, 5.634, -13.833], [-5.551, 8.952, -13.891], [-4.133, 6.424, -13.81], [-0.615, 8.229, -13.805], [-2.772, 3.7, -13.784], [-3.396, 13.376, -13.8], [-4.312, 16.085, -13.812], [-0.191, 3.524, -12.518], [0.108, 10.482, -12.429], [-4.419, 11.183, -12.46], [-0.931, 12.954, -12.458], [1.804, 7.993, -12.459], [-5.579, 14.295, -12.415], [-7.774, 9.553, -12.412], [-6.434, 6.643, -12.36], [-1.603, 5.7, -12.276], [-2.778, 8.047, -12.156], [-1.971, 2.084, -11.402], [0.636, 6.142, -11.248], [-6.636, 8.408, -10.181], [-2.057, 12.429, -10.031], [-6.48, 12.911, -10.003], [-2.11, 4.302, -10.007], [2.164, 8.629, -9.86], [-4.209, 13.066, -8.623], [-0.06, 13.052, -8.574], [0.025, 4.252, -8.449], [-8.574, 8.543, -8.412], [-4.93, 8.718, -8.239], [0.437, 8.715, -7.985], [0.012, 2.106, -6.9], [-0.022, 6.434, -6.878], [0.004, 10.945, -6.84], [-4.324, 6.511, -6.951], [-4.336, 10.878, -6.946], [-4.312, 15.071, -6.874], [-6.486, 6.486, -5.35], [-6.486, 10.809, -5.35], [2.162, 6.486, -5.35], [-2.162, 2.162, -5.35], [-2.162, 6.486, -5.35], [-2.162, 10.809, -5.35], [-6.486, 8.647, -3.822], [-6.486, 12.971, -3.822], [2.162, 8.647, -3.822], [-2.162, 4.324, -3.822], [-2.162, 8.647, -3.822], [-2.162, 12.971, -3.822], [-4.324, 4.324, -2.293], [-4.324, 8.647, -2.293], [-4.324, 12.971, -2.293], [4.324, 8.647, -2.293], [0.0, 4.324, -2.293], [0.0, 8.647, -2.293], [-4.324, 6.486, -0.764], [-4.324, 10.809, -0.764], [-4.324, 15.133, -0.764], [0.0, 2.162, -0.764], [0.0, 6.486, -0.764], [0.0, 10.809, -0.764], [-2.162, 2.162, 0.764], [-2.162, 6.486, 0.764], [-2.162, 10.809, 0.764], [-6.486, 6.486, 0.764], [-6.486, 10.809, 0.764], [2.162, 6.486, 0.764], [-2.162, 4.324, 2.293], [-2.162, 8.647, 2.293], [-2.162, 12.971, 2.293], [-6.486, 8.647, 2.293], [-6.486, 12.971, 2.293], [2.162, 8.647, 2.293], [4.324, 8.647, 3.822], [0.0, 4.324, 3.822], [0.0, 8.647, 3.822], [0.0, 12.971, 3.822], [-4.324, 8.647, 3.822], [-4.324, 12.971, 3.822], [0.0, 2.162, 5.35], [0.0, 6.486, 5.35], [0.0, 10.809, 5.35], [-4.324, 6.486, 5.35], [-4.324, 10.809, 5.35], [-4.324, 15.133, 5.35], [-6.454, 6.514, 6.914], [-6.477, 10.848, 6.817], [2.152, 6.501, 6.852], [2.136, 10.903, 6.891], [-2.163, 6.473, 6.991], [-2.134, 10.698, 6.874], [1.843, 8.656, 8.242], [-2.143, 4.323, 8.506], [-6.466, 12.903, 8.436], [-2.196, 8.675, 8.487], [-6.316, 8.801, 8.439], [-2.066, 12.847, 8.42], [4.187, 8.702, 9.13], [-4.272, 12.749, 9.933], [0.112, 12.621, 10.147], [-1.037, 9.044, 10.867], [-4.087, 15.347, 10.83], [0.324, 6.32, 10.936], [-4.143, 6.875, 10.987], [-5.592, 9.628, 11.028], [-6.88, 12.228, 11.028], [-1.596, 1.945, 11.102], [-2.246, 11.581, 11.151], [0.119, 10.962, 12.32], [-4.602, 11.777, 12.344], [-7.741, 10.181, 12.444], [-3.148, 9.317, 12.46], [-0.936, 13.54, 12.451], [1.464, 8.37, 12.487], [-6.516, 7.501, 12.486], [-0.535, 4.106, 12.49], [-1.874, 6.715, 12.497], [2.732, 5.729, 12.484], [-4.673, 16.576, 13.817], [-3.43, 13.972, 13.838], [-1.66, 1.873, 13.89], [-2.958, 4.489, 13.893], [-4.23, 7.097, 13.97], [-2.13, 11.433, 13.906], [0.472, 6.241, 13.967], [-0.819, 8.856, 13.941], [-5.548, 9.649, 13.969], [1.782, 3.595, 13.98], [0.288, 11.002, 15.209], [-4.48, 11.837, 15.224], [-7.963, 10.071, 15.258], [-1.033, 13.569, 15.244], [1.59, 8.401, 15.255], [-6.654, 7.483, 15.252], [2.87, 5.784, 15.251], [-0.592, 4.047, 15.27], [-3.174, 9.249, 15.297], [-1.874, 6.665, 15.276], [-0.786, 8.844, 16.722], [-2.965, 4.507, 16.703], [-2.094, 11.417, 16.728], [-4.266, 7.081, 16.747], [-3.409, 13.967, 16.715], [-5.574, 9.663, 16.724], [-4.695, 16.562, 16.706], [-6.859, 12.245, 16.728], [-1.674, 1.9, 16.747], [0.501, 6.225, 16.733], [-3.187, 9.255, 18.149], [-1.017, 13.572, 18.139], [-4.48, 11.802, 18.148], [-6.652, 7.481, 18.128], [-5.768, 14.402, 18.122], [-7.946, 10.074, 18.136], [1.583, 8.385, 18.109], [-0.587, 4.056, 18.129], [0.282, 11.007, 18.132], [-1.878, 6.685, 18.132], [-0.799, 8.865, 19.524], [-2.955, 4.531, 19.501], [-2.1, 11.415, 19.53], [-4.269, 7.088, 19.547], [-3.382, 13.948, 19.538], [-5.57, 9.644, 19.516], [-4.703, 16.557, 19.499], [-6.856, 12.217, 19.532], [-1.674, 1.917, 19.536], [0.502, 6.214, 19.512], [-3.194, 9.267, 21.023], [-1.009, 13.559, 21.041], [-4.482, 11.782, 21.032], [-6.654, 7.472, 20.999], [-5.776, 14.383, 20.965], [-7.929, 10.058, 21.01], [1.568, 8.404, 20.958], [-0.577, 4.05, 20.993], [0.282, 11.052, 21.01], [-1.87, 6.688, 20.967]]}}, {"contact_face": "(103)", "contact_strains_percent": [2.7, 2.1], "area_angstrom2": 74.8, "formula": "Nb21Pt42Te36Zn32", "electron_barrier_eV": 1.37, "hole_barrier_eV": 0.59, "interface_energy_J_per_m2": 1.27, "k_mesh": [4, 4, 1], "largest_force_eV_per_angstrom": 0.036, "relaxation_settled": true, "thickest_mixed_layer_angstrom": 0.0, "contact_atoms": 63, "contact_atoms_over_3.6_angstrom_from_the_semiconductors": 45, "structure_from_the_learned_potential": {"lattice_angstrom": [[8.647, 0.0, 0.0], [0.0, 8.647, 0.0], [-1.966, 0.251, 39.702]], "species": ["Nb", "Nb", "Pt", "Pt", "Pt", "Pt", "Nb", "Pt", "Pt", "Nb", "Pt", "Nb", "Pt", "Pt", "Nb", "Pt", "Pt", "Pt", "Zn", "Zn", "Te", "Te", "Te", "Te", "Zn", "Zn", "Te", "Te", "Te", "Te", "Zn", "Zn", "Zn", "Zn", "Te", "Te", "Te", "Te", "Zn", "Zn", "Zn", "Zn", "Te", "Te", "Te", "Te", "Zn", "Zn", "Zn", "Zn", "Te", "Te", "Te", "Te", "Zn", "Zn", "Zn", "Zn", "Te", "Te", "Te", "Te", "Zn", "Zn", "Zn", "Zn", "Te", "Te", "Te", "Te", "Zn", "Zn", "Zn", "Zn", "Te", "Te", "Te", "Te", "Zn", "Zn", "Te", "Te", "Te", "Zn", "Te", "Zn", "Pt", "Pt", "Pt", "Nb", "Pt", "Nb", "Pt", "Pt", "Nb", "Pt", "Pt", "Pt", "Pt", "Pt", "Nb", "Nb", "Pt", "Nb", "Pt", "Pt", "Pt", "Nb", "Nb", "Nb", "Pt", "Pt", "Pt", "Pt", "Pt", "Pt", "Nb", "Nb", "Nb", "Pt", "Pt", "Pt", "Pt", "Pt", "Pt", "Nb", "Nb", "Nb", "Pt", "Pt", "Pt"], "cartesian_positions_angstrom": [[7.266, 0.614, -16.77], [4.365, 3.49, -16.765], [7.217, 3.474, -16.742], [1.46, 3.52, -16.719], [1.439, 0.559, -16.705], [4.42, 0.553, -16.718], [1.454, 6.377, -16.684], [4.33, 6.351, -16.696], [7.244, 6.402, -16.694], [2.903, 1.987, -14.958], [5.84, 2.045, -14.888], [8.589, 4.9, -14.804], [2.879, 4.861, -14.798], [8.599, 7.856, -14.785], [5.73, 7.74, -14.779], [5.854, 4.903, -14.763], [0.012, 2.07, -14.737], [2.906, 7.859, -14.708], [1.323, 0.421, -13.01], [6.918, 3.341, -12.97], [1.539, 3.362, -12.949], [4.33, 6.134, -12.931], [4.566, 0.985, -12.895], [8.482, 6.512, -12.502], [6.423, 6.51, -10.83], [1.991, 6.453, -10.829], [6.532, 4.054, -10.122], [2.079, 0.241, -10.099], [6.451, 0.205, -9.902], [2.261, 4.18, -9.763], [4.291, 0.054, -8.453], [8.612, -0.006, -8.426], [0.007, 4.276, -8.415], [4.429, 4.309, -8.356], [4.334, 6.52, -6.908], [4.323, 2.157, -6.845], [-0.007, 6.464, -6.904], [-0.004, 2.139, -6.858], [6.486, 2.162, -5.35], [6.486, 6.486, -5.35], [2.162, 2.162, -5.35], [2.162, 6.486, -5.35], [6.486, 4.324, -3.822], [6.486, 8.647, -3.822], [2.162, 4.324, -3.822], [2.162, 8.647, -3.822], [0.0, 0.0, -2.293], [0.0, 4.324, -2.293], [4.324, 0.0, -2.293], [4.324, 4.324, -2.293], [0.0, 2.162, -0.764], [0.0, 6.486, -0.764], [4.324, 2.162, -0.764], [4.324, 6.486, -0.764], [2.162, 6.486, 0.764], [2.162, 2.162, 0.764], [6.486, 6.486, 0.764], [6.486, 2.162, 0.764], [2.162, 8.647, 2.293], [2.162, 4.324, 2.293], [6.486, 8.647, 2.293], [6.486, 4.324, 2.293], [4.324, 4.324, 3.822], [4.324, 0.0, 3.822], [8.647, 4.324, 3.822], [8.647, 0.0, 3.822], [4.324, 6.486, 5.35], [4.324, 2.162, 5.35], [8.647, 6.486, 5.35], [8.647, 2.162, 5.35], [6.488, 2.118, 6.855], [6.485, 6.391, 6.808], [2.17, 2.214, 6.927], [2.197, 6.514, 6.939], [6.216, 8.536, 8.264], [6.161, 4.282, 8.301], [2.28, 4.362, 8.596], [2.278, 0.083, 8.58], [8.466, 4.452, 9.274], [8.471, 0.068, 9.353], [8.406, 2.327, 10.908], [4.763, 6.19, 11.192], [8.45, 6.574, 11.324], [2.265, 0.757, 11.307], [5.241, 1.075, 11.409], [2.556, 3.933, 11.411], [3.68, 2.281, 13.127], [6.713, 2.468, 13.13], [1.092, 8.064, 13.166], [6.719, 5.321, 13.168], [6.752, 8.141, 13.188], [3.932, 8.048, 13.219], [0.952, 5.084, 13.219], [3.778, 5.116, 13.329], [0.968, 2.322, 13.362], [5.279, 6.585, 15.106], [5.279, 0.886, 15.1], [8.091, 3.733, 15.112], [8.152, 6.645, 15.11], [2.368, 0.793, 15.141], [8.135, 0.851, 15.157], [5.252, 3.702, 15.179], [2.407, 3.74, 15.194], [2.364, 6.584, 15.2], [3.812, 5.159, 17.116], [6.691, 2.27, 17.096], [0.918, 8.036, 17.09], [6.72, 8.072, 17.087], [0.924, 5.18, 17.125], [3.83, 2.277, 17.126], [0.941, 2.3, 17.107], [3.846, 8.049, 17.098], [6.708, 5.174, 17.112], [2.354, 3.715, 19.06], [5.26, 0.817, 19.047], [8.123, 6.606, 19.043], [5.269, 6.61, 19.06], [8.146, 3.73, 19.072], [2.382, 0.852, 19.055], [8.17, 0.856, 19.078], [2.388, 6.633, 19.07], [5.279, 3.745, 19.076], [0.938, 2.264, 21.039], [3.823, 8.028, 20.998], [6.689, 5.178, 21.012], [3.809, 5.172, 21.018], [6.718, 2.291, 21.0], [0.931, 8.039, 21.022], [6.728, 8.06, 21.027], [0.944, 5.202, 21.032], [3.845, 2.298, 21.006]]}, "structure_relaxed_in_r2scan": {"lattice_angstrom": [[8.647, 0.0, 0.0], [0.0, 8.647, 0.0], [-1.924, 0.313, 39.707]], "species": ["Nb", "Nb", "Pt", "Pt", "Pt", "Pt", "Nb", "Pt", "Pt", "Nb", "Pt", "Nb", "Pt", "Pt", "Nb", "Pt", "Pt", "Pt", "Zn", "Zn", "Te", "Te", "Te", "Te", "Zn", "Zn", "Te", "Te", "Te", "Te", "Zn", "Zn", "Zn", "Zn", "Te", "Te", "Te", "Te", "Zn", "Zn", "Zn", "Zn", "Te", "Te", "Te", "Te", "Zn", "Zn", "Zn", "Zn", "Te", "Te", "Te", "Te", "Zn", "Zn", "Zn", "Zn", "Te", "Te", "Te", "Te", "Zn", "Zn", "Zn", "Zn", "Te", "Te", "Te", "Te", "Zn", "Zn", "Zn", "Zn", "Te", "Te", "Te", "Te", "Zn", "Zn", "Te", "Te", "Te", "Zn", "Te", "Zn", "Pt", "Pt", "Pt", "Nb", "Pt", "Nb", "Pt", "Pt", "Nb", "Pt", "Pt", "Pt", "Pt", "Pt", "Nb", "Nb", "Pt", "Nb", "Pt", "Pt", "Pt", "Nb", "Nb", "Nb", "Pt", "Pt", "Pt", "Pt", "Pt", "Pt", "Nb", "Nb", "Nb", "Pt", "Pt", "Pt", "Pt", "Pt", "Pt", "Nb", "Nb", "Nb", "Pt", "Pt", "Pt"], "cartesian_positions_angstrom": [[7.248, 0.595, -16.766], [4.356, 3.448, -16.798], [7.226, 3.459, -16.758], [1.474, 3.506, -16.765], [1.47, 0.564, -16.726], [4.409, 0.533, -16.758], [1.464, 6.372, -16.721], [4.334, 6.345, -16.731], [7.234, 6.402, -16.737], [2.908, 1.984, -14.984], [5.82, 2.028, -14.904], [8.604, 4.91, -14.892], [2.874, 4.848, -14.829], [8.62, 7.821, -14.82], [5.76, 7.748, -14.832], [5.831, 4.876, -14.841], [0.013, 2.034, -14.786], [2.926, 7.823, -14.725], [1.329, 0.421, -13.064], [6.964, 3.362, -13.056], [1.527, 3.374, -12.98], [4.372, 6.073, -13.009], [4.58, 0.921, -12.919], [8.427, 6.514, -12.534], [6.464, 6.499, -10.732], [1.828, 6.48, -10.756], [6.52, 4.024, -10.114], [2.074, 0.268, -10.08], [6.449, 0.222, -9.893], [2.258, 4.204, -9.758], [4.285, 0.067, -8.45], [8.607, -0.006, -8.41], [0.0, 4.277, -8.421], [4.421, 4.342, -8.342], [4.338, 6.544, -6.897], [4.324, 2.172, -6.843], [-0.01, 6.464, -6.899], [-0.005, 2.144, -6.855], [6.486, 2.162, -5.35], [6.486, 6.486, -5.35], [2.162, 2.162, -5.35], [2.162, 6.486, -5.35], [6.486, 4.324, -3.822], [6.486, 8.647, -3.822], [2.162, 4.324, -3.822], [2.162, 8.647, -3.822], [0.0, 0.0, -2.293], [0.0, 4.324, -2.293], [4.324, 0.0, -2.293], [4.324, 4.324, -2.293], [0.0, 2.162, -0.764], [0.0, 6.486, -0.764], [4.324, 2.162, -0.764], [4.324, 6.486, -0.764], [2.162, 6.486, 0.764], [2.162, 2.162, 0.764], [6.486, 6.486, 0.764], [6.486, 2.162, 0.764], [2.162, 8.647, 2.293], [2.162, 4.324, 2.293], [6.486, 8.647, 2.293], [6.486, 4.324, 2.293], [4.324, 4.324, 3.822], [4.324, 0.0, 3.822], [8.647, 4.324, 3.822], [8.647, 0.0, 3.822], [4.324, 6.486, 5.35], [4.324, 2.162, 5.35], [8.647, 6.486, 5.35], [8.647, 2.162, 5.35], [6.491, 2.12, 6.859], [6.492, 6.389, 6.812], [2.164, 2.206, 6.934], [2.19, 6.489, 6.935], [6.189, 8.537, 8.247], [6.152, 4.285, 8.309], [2.303, 4.352, 8.622], [2.253, 0.055, 8.556], [8.475, 4.378, 9.238], [8.442, 0.104, 9.326], [8.407, 2.316, 10.941], [4.783, 6.201, 11.248], [8.433, 6.592, 11.378], [2.203, 0.611, 11.278], [5.17, 1.129, 11.415], [2.521, 3.916, 11.478], [3.738, 2.31, 13.235], [6.72, 2.404, 13.146], [1.064, 8.055, 13.192], [6.704, 5.274, 13.229], [6.735, 8.109, 13.159], [3.892, 8.078, 13.268], [0.948, 5.1, 13.253], [3.762, 5.134, 13.351], [1.003, 2.308, 13.4], [5.282, 6.609, 15.126], [5.281, 0.844, 15.142], [8.083, 3.721, 15.116], [8.142, 6.629, 15.125], [2.372, 0.778, 15.179], [8.127, 0.829, 15.159], [5.267, 3.717, 15.181], [2.392, 3.743, 15.202], [2.371, 6.59, 15.209], [3.834, 5.173, 17.111], [6.7, 2.273, 17.105], [0.92, 8.047, 17.101], [6.73, 8.066, 17.098], [0.924, 5.185, 17.138], [3.838, 2.285, 17.123], [0.943, 2.309, 17.103], [3.832, 8.049, 17.128], [6.713, 5.171, 17.119], [2.385, 3.742, 19.053], [5.283, 0.84, 19.045], [8.145, 6.629, 19.046], [5.293, 6.625, 19.05], [8.162, 3.751, 19.059], [2.4, 0.872, 19.051], [8.175, 0.866, 19.076], [2.4, 6.636, 19.06], [5.292, 3.758, 19.072], [0.966, 2.304, 21.009], [3.858, 8.071, 20.966], [6.715, 5.214, 21.005], [3.844, 5.206, 21.011], [6.76, 2.318, 20.987], [0.974, 8.078, 20.996], [6.759, 8.102, 21.019], [0.974, 5.227, 21.014], [3.874, 2.325, 20.998]]}}, {"contact_face": "(001)", "contact_strains_percent": [3.3, -2.6], "area_angstrom2": 112.2, "formula": "Nb30Pt67Te47Zn50", "electron_barrier_eV": 1.3, "hole_barrier_eV": 0.66, "interface_energy_J_per_m2": 1.2, "k_mesh": [4, 2, 1], "largest_force_eV_per_angstrom": 0.105, "relaxation_settled": true, "thickest_mixed_layer_angstrom": 1.1, "contact_atoms": 97, "contact_atoms_over_3.6_angstrom_from_the_semiconductors": 57, "structure_from_the_learned_potential": {"lattice_angstrom": [[-8.647, 0.0, 0.0], [-4.324, -12.971, 0.0], [2.995, -2.999, 37.855]], "species": ["Nb", "Nb", "Nb", "Nb", "Nb", "Nb", "Nb", "Nb", "Nb", "Nb", "Pt", "Pt", "Pt", "Pt", "Pt", "Pt", "Pt", "Pt", "Pt", "Pt", "Pt", "Zn", "Zn", "Zn", "Pt", "Pt", "Zn", "Pt", "Pt", "Zn", "Zn", "Pt", "Zn", "Zn", "Te", "Te", "Te", "Te", "Te", "Te", "Zn", "Zn", "Zn", "Zn", "Zn", "Zn", "Te", "Te", "Te", "Te", "Te", "Te", "Zn", "Zn", "Zn", "Zn", "Zn", "Zn", "Te", "Te", "Te", "Te", "Te", "Te", "Zn", "Zn", "Zn", "Zn", "Zn", "Zn", "Te", "Te", "Te", "Te", "Te", "Te", "Zn", "Zn", "Zn", "Zn", "Zn", "Zn", "Te", "Te", "Te", "Te", "Te", "Te", "Zn", "Zn", "Zn", "Zn", "Zn", "Zn", "Te", "Te", "Te", "Te", "Te", "Te", "Zn", "Zn", "Zn", "Zn", "Zn", "Zn", "Te", "Te", "Te", "Te", "Te", "Te", "Zn", "Zn", "Zn", "Zn", "Zn", "Te", "Te", "Zn", "Te", "Te", "Pt", "Te", "Pt", "Pt", "Pt", "Pt", "Pt", "Pt", "Pt", "Pt", "Pt", "Pt", "Nb", "Nb", "Nb", "Nb", "Nb", "Nb", "Nb", "Nb", "Nb", "Nb", "Pt", "Pt", "Pt", "Pt", "Pt", "Pt", "Pt", "Pt", "Pt", "Pt", "Pt", "Pt", "Pt", "Pt", "Pt", "Pt", "Pt", "Pt", "Pt", "Pt", "Nb", "Nb", "Nb", "Nb", "Nb", "Nb", "Nb", "Nb", "Nb", "Nb", "Pt", "Pt", "Pt", "Pt", "Pt", "Pt", "Pt", "Pt", "Pt", "Pt", "Pt", "Pt", "Pt", "Pt", "Pt", "Pt", "Pt", "Pt", "Pt", "Pt"], "cartesian_positions_angstrom": [[-4.314, -9.428, -15.314], [-9.94, -5.544, -15.315], [-2.146, -2.936, -15.315], [-8.204, -10.728, -15.298], [-6.888, -1.669, -15.23], [-3.016, -0.321, -15.254], [-12.07, -12.038, -15.218], [-6.027, -4.243, -15.173], [-5.169, -6.828, -15.161], [-9.052, -8.141, -15.136], [-5.778, -11.407, -13.943], [-4.404, -2.267, -13.895], [-0.667, -1.003, -13.868], [-2.802, -7.476, -13.836], [-10.612, -10.072, -13.823], [-9.681, -12.645, -13.826], [-7.56, -6.182, -13.77], [-8.579, -3.614, -13.799], [-3.546, -4.849, -13.77], [-6.696, -8.852, -13.719], [-5.135, -6.826, -12.492], [-9.758, -5.494, -12.504], [-4.232, -9.394, -12.479], [-8.471, -10.639, -12.476], [-6.122, -3.811, -12.453], [-12.152, -12.015, -12.49], [-2.163, -2.736, -12.443], [-3.006, -0.255, -12.406], [-9.174, -8.054, -12.342], [-7.55, -1.701, -12.233], [-5.016, -1.592, -11.577], [-6.213, -10.672, -11.428], [-2.948, -6.749, -11.255], [-7.336, -6.63, -11.232], [-10.846, -12.88, -10.125], [-2.241, -4.315, -10.103], [-10.66, -8.85, -9.984], [-6.462, -12.832, -9.924], [-6.615, -4.436, -9.905], [-6.368, -8.677, -9.776], [-4.404, -4.354, -8.457], [-8.805, -4.298, -8.442], [-8.656, -12.892, -8.444], [-8.559, -0.064, -8.447], [-4.142, -8.649, -8.343], [-8.636, -8.622, -8.33], [-8.66, -6.444, -6.872], [-8.666, -2.172, -6.884], [-4.297, -6.472, -6.871], [-4.334, -2.147, -6.949], [-8.656, -10.8, -6.845], [-4.3, -10.857, -6.889], [-6.486, -10.809, -5.35], [-6.486, -6.486, -5.35], [-10.809, -10.809, -5.35], [-2.162, -6.486, -5.35], [-2.162, -2.162, -5.35], [-6.486, -2.162, -5.35], [-6.486, -8.647, -3.822], [-6.486, -4.324, -3.822], [-10.809, -8.647, -3.822], [-2.162, -4.324, -3.822], [-2.162, 0.0, -3.822], [-6.486, 0.0, -3.822], [-4.324, -12.971, -2.293], [-4.324, -8.647, -2.293], [-8.647, -12.971, -2.293], [-8.647, -8.647, -2.293], [-8.647, -4.324, -2.293], [-4.324, -4.324, -2.293], [-4.324, -10.809, -0.764], [-4.324, -6.486, -0.764], [-8.647, -10.809, -0.764], [-8.647, -6.486, -0.764], [-8.647, -2.162, -0.764], [-4.324, -2.162, -0.764], [-6.486, -2.162, 0.764], [-10.809, -10.809, 0.764], [-2.162, -2.162, 0.764], [-6.486, -10.809, 0.764], [-6.486, -6.486, 0.764], [-2.162, -6.486, 0.764], [-6.486, 0.0, 2.293], [-10.809, -8.647, 2.293], [-2.162, 0.0, 2.293], [-6.486, -8.647, 2.293], [-6.486, -4.324, 2.293], [-2.162, -4.324, 2.293], [-4.324, -4.324, 3.822], [-8.647, -12.971, 3.822], [-8.647, -4.324, 3.822], [-4.324, -12.971, 3.822], [-4.324, -8.647, 3.822], [-8.647, -8.647, 3.822], [-4.324, -2.162, 5.35], [-8.647, -10.809, 5.35], [-8.647, -2.162, 5.35], [-4.324, -10.809, 5.35], [-4.324, -6.486, 5.35], [-8.647, -6.486, 5.35], [-10.806, -6.58, 6.899], [-2.15, -2.044, 6.794], [-6.484, -6.6, 6.895], [-6.479, -1.997, 6.88], [-10.812, -10.816, 6.9], [-6.484, -10.809, 6.906], [-2.619, -0.01, 8.301], [-2.061, -4.283, 8.223], [-6.399, -4.281, 8.237], [-10.715, -8.744, 8.534], [-10.897, -12.871, 8.6], [-6.477, -8.689, 8.606], [-0.362, -0.044, 9.456], [-4.236, -4.175, 9.652], [-8.55, -4.237, 9.687], [-4.284, -8.753, 10.162], [-8.552, -9.019, 10.403], [-9.001, -2.13, 11.159], [-3.479, -6.159, 11.181], [-10.111, -12.189, 11.298], [-7.759, -6.202, 11.34], [-4.663, -2.084, 11.325], [-10.862, -9.735, 11.344], [-6.037, -11.249, 11.396], [-8.47, -10.47, 12.681], [-4.613, -9.199, 12.746], [-12.281, -11.744, 12.764], [-9.272, -7.898, 12.769], [-3.319, -0.084, 12.787], [-7.067, -1.352, 12.793], [-10.182, -5.3, 12.812], [-2.372, -2.674, 12.821], [-6.267, -3.965, 12.832], [-5.474, -6.594, 12.834], [-10.822, -9.815, 14.098], [-3.076, -7.249, 14.156], [-0.841, -0.743, 14.167], [-3.892, -4.662, 14.175], [-8.66, -3.321, 14.184], [-6.083, -11.139, 14.218], [-7.812, -5.9, 14.214], [-6.96, -8.533, 14.205], [-4.754, -2.064, 14.225], [-9.96, -12.409, 14.23], [-8.457, -10.474, 15.534], [-4.561, -9.183, 15.55], [-12.335, -11.762, 15.563], [-9.333, -7.888, 15.553], [-3.248, -0.095, 15.563], [-7.141, -1.387, 15.563], [-2.38, -2.691, 15.563], [-5.429, -6.596, 15.569], [-10.185, -5.292, 15.565], [-6.28, -3.992, 15.59], [-10.826, -9.83, 16.999], [-6.94, -8.536, 16.98], [-3.052, -7.241, 16.979], [-9.956, -12.419, 16.998], [-6.072, -11.122, 17.019], [-8.663, -3.349, 16.974], [-4.76, -2.039, 17.003], [-0.873, -0.744, 16.974], [-7.805, -5.947, 17.004], [-3.904, -4.638, 16.978], [-8.448, -10.475, 18.397], [-4.554, -9.182, 18.404], [-9.322, -7.889, 18.396], [-3.251, -0.097, 18.399], [-12.342, -11.772, 18.401], [-6.282, -3.993, 18.392], [-2.387, -2.696, 18.388], [-7.149, -1.402, 18.373], [-5.416, -6.587, 18.386], [-10.183, -5.296, 18.383], [-10.832, -9.836, 19.795], [-6.93, -8.529, 19.782], [-3.049, -7.241, 19.777], [-9.962, -12.422, 19.78], [-6.065, -11.122, 19.81], [-8.662, -3.352, 19.764], [-4.765, -2.042, 19.776], [-0.876, -0.75, 19.778], [-7.796, -5.946, 19.785], [-3.906, -4.642, 19.787], [-8.442, -10.48, 21.228], [-4.549, -9.183, 21.269], [-9.337, -7.897, 21.238], [-3.255, -0.101, 21.228], [-12.341, -11.764, 21.272], [-6.27, -3.992, 21.208], [-2.4, -2.708, 21.22], [-7.149, -1.392, 21.177], [-5.395, -6.59, 21.241], [-10.186, -5.297, 21.209]]}, "structure_relaxed_in_r2scan": {"lattice_angstrom": [[-8.647, 0.0, 0.0], [-4.324, -12.971, 0.0], [2.989, -3.012, 37.839]], "species": ["Nb", "Nb", "Nb", "Nb", "Nb", "Nb", "Nb", "Nb", "Nb", "Nb", "Pt", "Pt", "Pt", "Pt", "Pt", "Pt", "Pt", "Pt", "Pt", "Pt", "Pt", "Zn", "Zn", "Zn", "Pt", "Pt", "Zn", "Pt", "Pt", "Zn", "Zn", "Pt", "Zn", "Zn", "Te", "Te", "Te", "Te", "Te", "Te", "Zn", "Zn", "Zn", "Zn", "Zn", "Zn", "Te", "Te", "Te", "Te", "Te", "Te", "Zn", "Zn", "Zn", "Zn", "Zn", "Zn", "Te", "Te", "Te", "Te", "Te", "Te", "Zn", "Zn", "Zn", "Zn", "Zn", "Zn", "Te", "Te", "Te", "Te", "Te", "Te", "Zn", "Zn", "Zn", "Zn", "Zn", "Zn", "Te", "Te", "Te", "Te", "Te", "Te", "Zn", "Zn", "Zn", "Zn", "Zn", "Zn", "Te", "Te", "Te", "Te", "Te", "Te", "Zn", "Zn", "Zn", "Zn", "Zn", "Zn", "Te", "Te", "Te", "Te", "Te", "Te", "Zn", "Zn", "Zn", "Zn", "Zn", "Te", "Te", "Zn", "Te", "Te", "Pt", "Te", "Pt", "Pt", "Pt", "Pt", "Pt", "Pt", "Pt", "Pt", "Pt", "Pt", "Nb", "Nb", "Nb", "Nb", "Nb", "Nb", "Nb", "Nb", "Nb", "Nb", "Pt", "Pt", "Pt", "Pt", "Pt", "Pt", "Pt", "Pt", "Pt", "Pt", "Pt", "Pt", "Pt", "Pt", "Pt", "Pt", "Pt", "Pt", "Pt", "Pt", "Nb", "Nb", "Nb", "Nb", "Nb", "Nb", "Nb", "Nb", "Nb", "Nb", "Pt", "Pt", "Pt", "Pt", "Pt", "Pt", "Pt", "Pt", "Pt", "Pt", "Pt", "Pt", "Pt", "Pt", "Pt", "Pt", "Pt", "Pt", "Pt", "Pt"], "cartesian_positions_angstrom": [[-4.306, -9.43, -15.311], [-9.923, -5.526, -15.343], [-2.146, -2.923, -15.325], [-8.192, -10.712, -15.289], [-6.874, -1.644, -15.269], [-3.007, -0.303, -15.226], [-12.09, -12.031, -15.202], [-6.036, -4.226, -15.17], [-5.155, -6.823, -15.168], [-9.055, -8.126, -15.118], [-5.782, -11.391, -13.939], [-4.436, -2.25, -13.911], [-0.656, -0.989, -13.873], [-2.812, -7.456, -13.842], [-10.612, -10.062, -13.836], [-9.689, -12.64, -13.847], [-7.554, -6.184, -13.802], [-8.586, -3.614, -13.825], [-3.504, -4.815, -13.818], [-6.684, -8.825, -13.698], [-5.119, -6.705, -12.533], [-9.734, -5.484, -12.513], [-4.22, -9.357, -12.428], [-8.511, -10.663, -12.432], [-6.104, -3.891, -12.47], [-12.158, -12.009, -12.496], [-2.178, -2.776, -12.436], [-3.0, -0.297, -12.427], [-9.159, -8.073, -12.374], [-7.451, -1.701, -12.305], [-4.989, -1.649, -11.538], [-6.226, -10.697, -11.438], [-2.893, -6.781, -11.286], [-7.302, -6.664, -11.257], [-10.816, -12.865, -10.113], [-2.241, -4.332, -10.077], [-10.704, -8.878, -9.966], [-6.473, -12.846, -9.933], [-6.601, -4.449, -9.884], [-6.407, -8.708, -9.777], [-4.4, -4.358, -8.438], [-8.794, -4.299, -8.441], [-8.651, -12.88, -8.434], [-8.553, -0.065, -8.464], [-4.173, -8.654, -8.337], [-8.653, -8.632, -8.327], [-8.658, -6.447, -6.87], [-8.665, -2.171, -6.885], [-4.303, -6.477, -6.86], [-4.333, -2.146, -6.939], [-8.659, -10.8, -6.827], [-4.304, -10.864, -6.885], [-6.486, -10.809, -5.35], [-6.486, -6.486, -5.35], [-10.809, -10.809, -5.35], [-2.162, -6.486, -5.35], [-2.162, -2.162, -5.35], [-6.486, -2.162, -5.35], [-6.486, -8.647, -3.822], [-6.486, -4.324, -3.822], [-10.809, -8.647, -3.822], [-2.162, -4.324, -3.822], [-2.162, 0.0, -3.822], [-6.486, 0.0, -3.822], [-4.324, -12.971, -2.293], [-4.324, -8.647, -2.293], [-8.647, -12.971, -2.293], [-8.647, -8.647, -2.293], [-8.647, -4.324, -2.293], [-4.324, -4.324, -2.293], [-4.324, -10.809, -0.764], [-4.324, -6.486, -0.764], [-8.647, -10.809, -0.764], [-8.647, -6.486, -0.764], [-8.647, -2.162, -0.764], [-4.324, -2.162, -0.764], [-6.486, -2.162, 0.764], [-10.809, -10.809, 0.764], [-2.162, -2.162, 0.764], [-6.486, -10.809, 0.764], [-6.486, -6.486, 0.764], [-2.162, -6.486, 0.764], [-6.486, 0.0, 2.293], [-10.809, -8.647, 2.293], [-2.162, 0.0, 2.293], [-6.486, -8.647, 2.293], [-6.486, -4.324, 2.293], [-2.162, -4.324, 2.293], [-4.324, -4.324, 3.822], [-8.647, -12.971, 3.822], [-8.647, -4.324, 3.822], [-4.324, -12.971, 3.822], [-4.324, -8.647, 3.822], [-8.647, -8.647, 3.822], [-4.324, -2.162, 5.35], [-8.647, -10.809, 5.35], [-8.647, -2.162, 5.35], [-4.324, -10.809, 5.35], [-4.324, -6.486, 5.35], [-8.647, -6.486, 5.35], [-10.811, -6.584, 6.89], [-2.153, -2.008, 6.788], [-6.489, -6.616, 6.902], [-6.479, -1.986, 6.873], [-10.813, -10.799, 6.897], [-6.482, -10.793, 6.913], [-2.61, 0.017, 8.317], [-2.087, -4.264, 8.185], [-6.411, -4.274, 8.21], [-10.724, -8.725, 8.516], [-10.861, -12.867, 8.575], [-6.482, -8.674, 8.641], [-0.328, -0.041, 9.409], [-4.258, -4.166, 9.651], [-8.579, -4.16, 9.635], [-4.254, -8.742, 10.213], [-8.593, -9.006, 10.432], [-9.025, -2.076, 11.128], [-3.481, -6.131, 11.148], [-10.14, -12.195, 11.304], [-7.766, -6.036, 11.405], [-4.672, -2.106, 11.363], [-10.86, -9.744, 11.407], [-6.046, -11.184, 11.433], [-8.476, -10.5, 12.708], [-4.608, -9.228, 12.78], [-12.27, -11.79, 12.794], [-9.222, -7.902, 12.775], [-3.301, -0.112, 12.828], [-7.094, -1.422, 12.81], [-10.198, -5.327, 12.832], [-2.336, -2.681, 12.831], [-6.264, -4.005, 12.867], [-5.434, -6.6, 12.85], [-10.817, -9.841, 14.094], [-3.071, -7.281, 14.204], [-0.825, -0.741, 14.202], [-3.89, -4.661, 14.213], [-8.667, -3.368, 14.23], [-6.085, -11.143, 14.266], [-7.791, -5.942, 14.273], [-6.954, -8.558, 14.206], [-4.746, -2.068, 14.265], [-9.963, -12.422, 14.258], [-8.456, -10.488, 15.545], [-4.554, -9.198, 15.555], [-12.327, -11.783, 15.58], [-9.337, -7.901, 15.558], [-3.243, -0.108, 15.585], [-7.139, -1.409, 15.571], [-2.376, -2.705, 15.57], [-5.416, -6.605, 15.582], [-10.18, -5.308, 15.572], [-6.272, -4.003, 15.602], [-10.83, -9.84, 17.012], [-6.943, -8.544, 16.968], [-3.049, -7.252, 16.976], [-9.952, -12.422, 17.003], [-6.064, -11.128, 17.022], [-8.665, -3.356, 16.975], [-4.755, -2.047, 17.008], [-0.87, -0.753, 16.98], [-7.81, -5.952, 17.012], [-3.896, -4.647, 16.982], [-8.448, -10.482, 18.399], [-4.553, -9.187, 18.4], [-9.326, -7.904, 18.396], [-3.253, -0.102, 18.411], [-12.336, -11.772, 18.414], [-6.286, -3.997, 18.395], [-2.379, -2.696, 18.399], [-7.146, -1.414, 18.384], [-5.413, -6.585, 18.394], [-10.182, -5.301, 18.388], [-10.839, -9.841, 19.795], [-6.928, -8.534, 19.773], [-3.049, -7.245, 19.762], [-9.965, -12.427, 19.794], [-6.061, -11.122, 19.804], [-8.665, -3.354, 19.761], [-4.763, -2.05, 19.776], [-0.874, -0.749, 19.784], [-7.802, -5.949, 19.781], [-3.899, -4.645, 19.779], [-8.44, -10.482, 21.213], [-4.545, -9.184, 21.244], [-9.346, -7.902, 21.205], [-3.25, -0.107, 21.213], [-12.351, -11.769, 21.274], [-6.269, -4.008, 21.183], [-2.398, -2.699, 21.204], [-7.155, -1.4, 21.168], [-5.394, -6.595, 21.213], [-10.185, -5.298, 21.183]]}}, {"contact_face": "(010)", "contact_strains_percent": [2.7, 1.5], "area_angstrom2": 74.8, "formula": "Nb18Pt40Te33Zn32", "electron_barrier_eV": 1.4, "hole_barrier_eV": 0.56, "interface_energy_J_per_m2": 1.52, "rough_electron_barriers_at_the_semiconductors_upper_and_lower_faces_from_the_field_in_its_middle_eV": [1.62, 1.17], "k_mesh": [4, 4, 1], "largest_force_eV_per_angstrom": 0.086, "relaxation_settled": true, "thickest_mixed_layer_angstrom": 0.4, "contact_atoms": 58, "contact_atoms_over_3.6_angstrom_from_the_semiconductors": 31, "structure_from_the_learned_potential": {"lattice_angstrom": [[8.647, 0.0, 0.0], [0.0, 8.647, 0.0], [-2.279, -3.903, 37.39]], "species": ["Nb", "Nb", "Pt", "Pt", "Pt", "Pt", "Nb", "Pt", "Pt", "Zn", "Pt", "Pt", "Pt", "Pt", "Pt", "Zn", "Te", "Nb", "Zn", "Zn", "Te", "Te", "Te", "Te", "Zn", "Zn", "Zn", "Zn", "Te", "Te", "Te", "Te", "Zn", "Zn", "Zn", "Zn", "Te", "Te", "Te", "Te", "Zn", "Zn", "Zn", "Zn", "Te", "Te", "Te", "Te", "Zn", "Zn", "Zn", "Zn", "Te", "Te", "Te", "Te", "Zn", "Zn", "Zn", "Zn", "Te", "Te", "Te", "Te", "Zn", "Zn", "Zn", "Zn", "Te", "Te", "Te", "Te", "Zn", "Zn", "Zn", "Te", "Te", "Te", "Te", "Pt", "Pt", "Pt", "Pt", "Zn", "Pt", "Nb", "Nb", "Pt", "Pt", "Nb", "Nb", "Nb", "Pt", "Pt", "Pt", "Pt", "Nb", "Nb", "Nb", "Pt", "Pt", "Pt", "Pt", "Pt", "Pt", "Nb", "Nb", "Nb", "Pt", "Pt", "Pt", "Pt", "Pt", "Pt", "Nb", "Nb", "Nb", "Pt", "Pt", "Pt", "Pt", "Pt", "Pt"], "cartesian_positions_angstrom": [[0.488, 6.529, -14.544], [6.164, 6.53, -14.513], [0.51, 0.789, -14.54], [6.228, 0.776, -14.494], [6.271, 3.696, -14.46], [3.286, 3.644, -14.459], [3.312, 6.514, -14.447], [3.316, 0.796, -14.446], [0.46, 3.613, -14.452], [4.816, 2.255, -12.886], [1.802, 7.944, -12.598], [7.655, 7.728, -12.593], [4.767, 7.93, -12.585], [4.797, 5.09, -12.557], [1.736, 5.078, -12.554], [7.724, 5.105, -12.57], [7.878, 1.967, -12.551], [2.015, 2.209, -12.495], [3.206, 6.507, -11.055], [6.119, 6.527, -10.857], [2.146, 4.065, -10.049], [2.149, 0.263, -10.036], [6.513, 4.135, -9.946], [6.498, 0.212, -9.849], [4.329, 4.283, -8.442], [0.029, 4.305, -8.42], [4.3, 0.044, -8.404], [0.042, 8.66, -8.403], [4.299, 6.479, -6.939], [4.316, 2.174, -6.851], [0.026, 6.48, -6.916], [0.008, 2.165, -6.857], [6.486, 2.162, -5.35], [6.486, 6.486, -5.35], [2.162, 2.162, -5.35], [2.162, 6.486, -5.35], [6.486, 4.324, -3.822], [6.486, 8.647, -3.822], [2.162, 4.324, -3.822], [2.162, 8.647, -3.822], [0.0, 0.0, -2.293], [0.0, 4.324, -2.293], [4.324, 0.0, -2.293], [4.324, 4.324, -2.293], [0.0, 2.162, -0.764], [0.0, 6.486, -0.764], [4.324, 2.162, -0.764], [4.324, 6.486, -0.764], [2.162, 6.486, 0.764], [2.162, 2.162, 0.764], [6.486, 6.486, 0.764], [6.486, 2.162, 0.764], [2.162, 8.647, 2.293], [2.162, 4.324, 2.293], [6.486, 8.647, 2.293], [6.486, 4.324, 2.293], [4.324, 4.324, 3.822], [4.324, 0.0, 3.822], [8.647, 4.324, 3.822], [8.647, 0.0, 3.822], [4.324, 6.486, 5.35], [4.324, 2.162, 5.35], [8.647, 6.486, 5.35], [8.647, 2.162, 5.35], [6.491, 2.148, 6.892], [6.486, 6.55, 6.875], [2.164, 2.116, 6.894], [2.17, 6.498, 6.895], [1.87, 4.297, 8.362], [6.702, 4.363, 8.374], [6.248, 0.017, 8.465], [2.295, 8.625, 8.599], [4.282, 4.583, 8.907], [8.542, 8.21, 9.47], [3.799, 0.065, 11.143], [3.994, 5.802, 11.383], [6.551, 2.468, 11.429], [1.237, 2.558, 11.458], [8.345, 7.128, 11.849], [8.242, 1.186, 13.123], [5.288, 1.03, 13.114], [2.525, 1.082, 13.156], [5.519, 4.093, 13.168], [8.269, 4.533, 13.176], [2.407, 4.103, 13.186], [5.633, 6.974, 13.362], [2.269, 6.965, 13.368], [3.959, 5.507, 15.003], [3.938, 8.301, 15.069], [6.821, 2.618, 15.094], [3.945, 2.62, 15.085], [1.055, 2.622, 15.099], [6.856, 5.523, 15.156], [1.038, 5.522, 15.159], [1.007, 8.389, 15.165], [6.872, 8.395, 15.169], [2.508, 6.94, 17.073], [8.265, 6.948, 17.101], [5.376, 6.942, 17.075], [2.514, 4.034, 17.05], [8.267, 4.017, 17.083], [5.375, 4.034, 17.056], [2.497, 1.226, 17.03], [8.266, 1.251, 17.12], [5.386, 1.225, 17.035], [1.082, 2.623, 19.022], [6.814, 2.628, 19.026], [3.94, 2.618, 18.975], [1.076, 8.353, 19.003], [6.81, 8.36, 19.011], [3.936, 8.363, 18.99], [1.068, 5.532, 19.023], [6.818, 5.539, 19.017], [3.934, 5.545, 19.011], [8.28, 6.955, 20.937], [5.365, 6.969, 20.954], [2.497, 6.953, 20.986], [8.272, 4.032, 20.96], [5.368, 4.032, 20.949], [2.509, 4.03, 20.98], [8.268, 1.193, 20.952], [5.374, 1.21, 20.958], [2.501, 1.201, 20.966]]}, "structure_relaxed_in_r2scan": {"lattice_angstrom": [[8.647, 0.0, 0.0], [0.0, 8.647, 0.0], [-2.28, -3.9, 37.349]], "species": ["Nb", "Nb", "Pt", "Pt", "Pt", "Pt", "Nb", "Pt", "Pt", "Zn", "Pt", "Pt", "Pt", "Pt", "Pt", "Zn", "Te", "Nb", "Zn", "Zn", "Te", "Te", "Te", "Te", "Zn", "Zn", "Zn", "Zn", "Te", "Te", "Te", "Te", "Zn", "Zn", "Zn", "Zn", "Te", "Te", "Te", "Te", "Zn", "Zn", "Zn", "Zn", "Te", "Te", "Te", "Te", "Zn", "Zn", "Zn", "Zn", "Te", "Te", "Te", "Te", "Zn", "Zn", "Zn", "Zn", "Te", "Te", "Te", "Te", "Zn", "Zn", "Zn", "Zn", "Te", "Te", "Te", "Te", "Zn", "Zn", "Zn", "Te", "Te", "Te", "Te", "Pt", "Pt", "Pt", "Pt", "Zn", "Pt", "Nb", "Nb", "Pt", "Pt", "Nb", "Nb", "Nb", "Pt", "Pt", "Pt", "Pt", "Nb", "Nb", "Nb", "Pt", "Pt", "Pt", "Pt", "Pt", "Pt", "Nb", "Nb", "Nb", "Pt", "Pt", "Pt", "Pt", "Pt", "Pt", "Nb", "Nb", "Nb", "Pt", "Pt", "Pt", "Pt", "Pt", "Pt"], "cartesian_positions_angstrom": [[0.479, 6.516, -14.559], [6.166, 6.518, -14.518], [0.526, 0.776, -14.579], [6.2, 0.771, -14.508], [6.295, 3.724, -14.446], [3.244, 3.634, -14.486], [3.328, 6.523, -14.439], [3.306, 0.818, -14.44], [0.463, 3.604, -14.467], [4.787, 2.292, -12.88], [1.791, 7.96, -12.598], [7.695, 7.672, -12.601], [4.763, 7.921, -12.605], [4.721, 5.075, -12.581], [1.717, 5.083, -12.545], [7.731, 5.063, -12.53], [7.852, 1.892, -12.607], [2.021, 2.207, -12.511], [3.187, 6.526, -11.039], [6.118, 6.517, -10.926], [2.168, 4.088, -10.035], [2.16, 0.235, -10.012], [6.537, 4.153, -9.95], [6.488, 0.204, -9.86], [4.348, 4.295, -8.44], [0.031, 4.321, -8.409], [4.314, 0.034, -8.393], [0.022, 8.64, -8.412], [4.306, 6.475, -6.922], [4.316, 2.178, -6.856], [0.022, 6.481, -6.898], [0.011, 2.16, -6.864], [6.486, 2.162, -5.35], [6.486, 6.486, -5.35], [2.162, 2.162, -5.35], [2.162, 6.486, -5.35], [6.486, 4.324, -3.822], [6.486, 8.647, -3.822], [2.162, 4.324, -3.822], [2.162, 8.647, -3.822], [0.0, 0.0, -2.293], [0.0, 4.324, -2.293], [4.324, 0.0, -2.293], [4.324, 4.324, -2.293], [0.0, 2.162, -0.764], [0.0, 6.486, -0.764], [4.324, 2.162, -0.764], [4.324, 6.486, -0.764], [2.162, 6.486, 0.764], [2.162, 2.162, 0.764], [6.486, 6.486, 0.764], [6.486, 2.162, 0.764], [2.162, 8.647, 2.293], [2.162, 4.324, 2.293], [6.486, 8.647, 2.293], [6.486, 4.324, 2.293], [4.324, 4.324, 3.822], [4.324, 0.0, 3.822], [8.647, 4.324, 3.822], [8.647, 0.0, 3.822], [4.324, 6.486, 5.35], [4.324, 2.162, 5.35], [8.647, 6.486, 5.35], [8.647, 2.162, 5.35], [6.493, 2.165, 6.899], [6.486, 6.55, 6.876], [2.164, 2.136, 6.895], [2.172, 6.493, 6.894], [1.869, 4.306, 8.367], [6.711, 4.372, 8.381], [6.275, 0.023, 8.457], [2.32, 8.63, 8.589], [4.287, 4.568, 8.899], [8.573, 8.228, 9.469], [3.756, 0.054, 11.177], [3.99, 5.742, 11.395], [6.567, 2.46, 11.495], [1.213, 2.56, 11.514], [8.344, 7.194, 11.871], [8.241, 1.201, 13.153], [5.259, 1.031, 13.152], [2.538, 1.093, 13.209], [5.462, 4.084, 13.211], [8.256, 4.541, 13.184], [2.456, 4.092, 13.226], [5.591, 6.98, 13.397], [2.307, 6.963, 13.398], [3.965, 5.513, 15.036], [3.928, 8.284, 15.09], [6.833, 2.598, 15.14], [3.935, 2.62, 15.126], [1.034, 2.608, 15.147], [6.873, 5.53, 15.161], [1.015, 5.526, 15.165], [0.981, 8.372, 15.17], [6.885, 8.384, 15.176], [2.494, 6.937, 17.086], [8.266, 6.943, 17.098], [5.377, 6.935, 17.091], [2.501, 4.037, 17.038], [8.262, 4.016, 17.084], [5.381, 4.034, 17.043], [2.495, 1.221, 17.029], [8.265, 1.236, 17.115], [5.381, 1.22, 17.036], [1.085, 2.615, 19.025], [6.811, 2.632, 19.025], [3.939, 2.63, 18.972], [1.084, 8.352, 18.998], [6.804, 8.357, 18.991], [3.931, 8.365, 18.988], [1.07, 5.53, 19.016], [6.814, 5.534, 19.005], [3.928, 5.546, 19.008], [8.276, 6.95, 20.906], [5.356, 6.973, 20.918], [2.496, 6.96, 20.962], [8.28, 4.026, 20.928], [5.357, 4.029, 20.928], [2.496, 4.034, 20.964], [8.263, 1.202, 20.909], [5.379, 1.214, 20.909], [2.499, 1.201, 20.955]]}}], "notes_on_the_results": {"notes": ["in cell 2 the two interfaces together are rich in the semiconductor's anions, as the search could choose among a face's endings and add atoms; a real contact with fewer to draw on could have another barrier", "the search could add or remove atoms at the chemical potentials given, as if from a reservoir, and the interface energy includes what that gained; had the two crystals been their only source, with pure elements left over, the same cells would give 1.62 J/m², or less if those elements reacted in turn", "the calculated gap is 0.2 to 0.4 eV narrower than the measured one"]}, "run_times": ["structure search with the learned potential PET-MAD, 4 runs (123 to 194 atoms): 1,114 to 1,498 s each on 16 vCPUs (AMD EPYC).", "r²SCAN relaxation in our DFT code, 2 runs (190 to 194 atoms): 280 to 400 s each on 60 vCPUs (AMD EPYC, Intel Xeon).", "r²SCAN single point in our DFT code (190 atoms): 806 s on 60 vCPUs (AMD EPYC).", "r²SCAN relaxation in our DFT code, 2 runs (123 to 131 atoms): 144 to 413 s each on 16 vCPUs (AMD EPYC, Intel Xeon).", "r²SCAN single point in our DFT code, 2 runs (131 to 194 atoms): 165 to 323 s each on 60 vCPUs (AMD EPYC, Intel Xeon).", "r²SCAN single point in our DFT code (123 atoms): 220 s on 16 vCPUs (AMD EPYC)."]}